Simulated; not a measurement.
{"formula": "Sc2(SeO3)2(SeO4)", "space_group": "P2_1/c", "property": "point defect", "of": {"defect": "Sc vacancy", "site": ["Sc", "4e", 0.1991, 0.1602, 0.409]}, "method": {"name": "r²SCAN supercell at one k-point, searched from several starting structures in PBEsol, corrected for its size, and set against HSE06's band edges", "program": "VASP 6.6.1, with our DFT code for the band edges and the permittivity, and pydefect 0.10.1 for the correction", "known_error": "This sort of defect wasn't checked systematically, but donors' levels deeper than 0.1 eV were 0.4 eV from measured ones on average, and anion vacancies' 0.6 eV; formation energies were 0.5 eV off for Schottky and Frenkel pairs, nearly all in halides, and a like calculation of neutral oxygen vacancies was 0.8 eV off."}, "notes": ["Only the nearest neighbours are listed, so longer bonds may be left out.", "The remaining notes are on the crystal's structure and ground state.", "The gap in r²SCAN is typically 20 to 30% too narrow, by our tests."], "caution": "Some of these results are doubtful; see the notes after them.", "values": {"stable_charges": null, "transition_levels": null, "formation_energy_with_fermi_level_at_valence_band_top_eV": null, "formation_energy_with_fermi_level_in_mid_gap_eV": null}, "structure": {"cell": {"a": 6.555, "b": 10.881, "c": 12.775, "beta": 104.01}, "sites": [["Sc", "4e", 0.1991, 0.1602, 0.409], ["Sc", "4e", 0.2688, 0.7093, 0.5368], ["Se", "4e", 0.1397, 0.6478, 0.7794], ["Se", "4e", 0.2869, 0.1039, 0.0454], ["Se", "4e", 0.3207, 0.5304, 0.1491], ["O", "4e", 0.0701, 0.1954, 0.0011], ["O", "4e", 0.0808, 0.2208, 0.7714], ["O", "4e", 0.0896, 0.5089, 0.815], ["O", "4e", 0.1236, 0.6305, 0.0864], ["O", "4e", 0.2294, 0.5282, 0.4784], ["O", "4e", 0.2734, 0.725, 0.8833], ["O", "4e", 0.2901, 0.6357, 0.6934], ["O", "4e", 0.3121, 0.0743, 0.5531], ["O", "4e", 0.4124, 0.1808, 0.9611], ["O", "4e", 0.4913, 0.1319, 0.3688]], "relaxed_in": "r²SCAN", "starting_structure": "a measured one from the Crystallography Open Database"}, "ground_state": {"method": "r²SCAN", "program": "our DFT code", "energy_above_hull_meV_per_atom": 0, "magnetic_order": "none"}, "notes_on_the_results": {"notes": ["Charges from +3 to −3 were calculated, in a supercell of 120 atoms whose images lie 12.7 Å apart. There, at one mean-value k-point, away from Γ, VASP relaxed 28 defect structures with PBEsol, and then, with r²SCAN, the best at each charge that the defect held. A relaxation stops, often at its first step in the second functional, once it is predicted to gain under 4 meV more in the first or 8 meV in the second, and that gain is counted. One that runs out of steps may have up to 50 meV left. The size correction (after Kumagai and Oba) uses a static permittivity of 6.9 to 11.3 by axis. Of two sites it is on the one that is lowest at a charge of +1, by 1.68 eV in PBEsol. Its other charges were started only there, and on another site its levels may differ.", "The band edges are HSE06's, by our DFT code, 5.7 eV apart. Aligned by the mean electrostatic potential, HSE06's valence-band top lies 0.61 eV below r²SCAN's, and its conduction-band bottom 0.59 eV above r²SCAN's, whose gap is 4.47 eV with the supercell's settings. Unless it is said below, a deep level stays put while those edges move, so its depth changes by that edge's shift.", "The defect's levels aren't settled, since at a charge of +1 and −3 a run didn't finish or didn't settle.", "The study goes on without counting those runs of the defect, so none of the numbers below is settled. As the Fermi level rises through the gap, the defect's charge goes from +3 to +1, then 0, then −1, then −3. (+3/+1) lies 0.54 eV above the valence-band top and 5.12 eV below the conduction-band bottom. It takes more than one electron at once, but there the charge +2 lies 0.03 eV higher, so near that a negative U isn't shown. (+1/0) lies 1.17 eV above the valence-band top and 4.50 eV below the conduction-band bottom. (0/−1) lies 1.71 eV above the valence-band top and 3.96 eV below the conduction-band bottom. (−1/−3) lies 2.15 eV above the valence-band top and 3.51 eV below the conduction-band bottom. It takes more than one electron at once, but there the charge −2 lies 0.03 eV higher, so near that a negative U isn't shown.", "At a charge of +1, one O atom nearby moves 2.3 Å, and then has 2 O at 1.38 to 1.51 Å, and 5 atoms have between them formed 2 O–O bonds of 1.38 to 1.51 Å and 1 O–Se bond of 1.90 Å. At a charge of 0, with one unpaired electron and 91% of the atoms' spin on two O, one O atom nearby moves 1.7 Å, and then has 1 O at 1.29 Å, and 4 atoms have between them formed 1 O–O bond of 1.29 Å and 1 O–Se bond of 1.96 Å. At a charge of +3, one O atom nearby moves 2.0 Å, into the empty site, and then has 2 O at 1.42 Å, while 2 other O atoms move 1.3 to 1.4 Å, and 7 atoms have between them formed 3 O–O bonds of 1.41 to 1.45 Å and 1 O–Se bond of 1.96 Å. At a charge of −1, one O atom nearby moves 2.7 Å, and then has 1 Se at 1.70 Å and 1 Sc at 2.02 Å, while one other O atom moves 2.6 Å, and 5 atoms have between them formed 2 O–O bonds of 1.37 to 1.54 Å and 1 O–Se bond of 1.70 Å. At a charge of −3, its 7 nearest O (at first 2.04 to 2.25 Å away) move by 0.1 to 0.6 Å outwards.", "Formation energy, not settled: 2.13 eV with the Fermi level in mid-gap (2.36 eV at the valence-band top and −6.37 eV at the conduction-band bottom), with a chemical potential, counted from the element at 0 K, of −9.59 eV for Sc, in equilibrium with solid Sc₂(SeO₃)₃ from the Materials Project and solid Sc₂Se₅O₁₃ (structure by analogy). By these energies the crystal can't form from O₂ at 1000 K and 1 bar (−1.10 eV for O), so the growth that needs the least of that gas is taken, whether or not it is the best. Under the conditions that favour it least, it costs 0.66 eV more. Where the energy is below zero, the defect would form until it had moved the Fermi level.", "At a charge of −1 the defect can capture an electron from the conduction-band bottom, which frees 3.48 eV. Its luminescence isn't settled, since its levels aren't, so these numbers are only for information. The atoms then rearrange, by 20.1 amu^½ Å in mass-weighted distance, and give 2.86 eV to phonons, so the emission peaks at 0.62 eV. Of that relaxation, 0.08 eV is the correction for the cell's size, mostly for the ions' polarisation beyond it. The motion and its forces are only those within the cell. An atom moves by 1.5 Å or more, so that distance is too long if a like site lies nearer. By the forces that set off that motion, the phonons' mean energy is 36 meV, and so the Huang–Rhys factor is 79. That makes the band 0.76 eV wide at half its height in the cold, and 0.97 eV at 300 K. The two states' parabolas cross 0.03 eV up, which is the classical barrier to capture without light. Any error in HSE06's gap passes into these energies. This capture is at the level (−1/−2), 2.19 eV above the valence-band top and 3.48 eV below the conduction-band bottom. That isn't among the levels above, since the state at a charge of −2 misses being stable by 0.03 eV where it comes nearest. In that state, with one unpaired electron and 56% of the atoms' spin on three O, its 7 nearest O (at first 2.04 to 2.25 Å away) move by up to 0.5 Å outwards.", "At a charge of +1 and −3 at least one starting structure didn't settle, or rearranged the whole cell, and is left out."]}, "run_times": {"this_property": ["Our DFT code, r²SCAN single point (60 atoms, 16 k-points): 17 s on 16 vCPUs (AMD EPYC).", "Our DFT code, HSE06 single point with band energies (60 atoms, 6 k-points, bands at 4 k-points): 6.6 min on 32 vCPUs (AMD EPYC).", "Our DFT code, r²SCAN single point with band energies (60 atoms, 30 k-points, bands at 4 k-points): 25 s on 16 vCPUs (AMD EPYC).", "Our DFT code, r²SCAN DFPT Γ-point phonons, permittivity and Born charges with their ground state (60 atoms, 16 k-points, further k-points of its own for the field's response): 7.9 min on 16 vCPUs (AMD EPYC).", "pydefect, finite-size charge corrections, 32 runs: 2 to 4 s each on 4 vCPUs, summing to 89 s.", "Its runs, timed or not, include those on the perfect crystal, and any on an element, but not those behind its hull of competing phases."]}}